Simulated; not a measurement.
{"formula": "Sm3Bi7", "space_group": "Immm", "property": "electric field gradients and quadrupole couplings", "method": {"name": "r²SCAN+rVV10", "program": "our DFT code", "known_error": "In our tests on 74 crystals, 83 quadrupole couplings of various elements lay typically 10% from the measured ones, and within 25% four times in five, though small ones can be far off."}, "notes": ["The gradients are for atoms at rest. Vzz is the tensor's principal value of largest size. A coupling is the size of eQVzz/h, for the isotope's tabulated quadrupole moment Q (Stone, IAEA, INDC(NDS)-0833, 2021, and for Bi arXiv:2503.19488). A site's number counts its element's sites in the structure's order. The gradients are calculated with harder PAW data than usual, which can change the gradients at elements other than Bi by about a tenth.", "Spin–orbit coupling is left out, which can move the gradients at and beside Bi. In our tests it moved some heavy elements' by next to nothing, and Bi's in Bi₂Se₃ by over half.", "In our tests on five metals of lanthanides with 4f in the core, each relaxed in both codes, our DFT code's and VASP's gradients at atoms other than the lanthanide and Pt differed by up to a quarter, and small ones and their asymmetries by more.", "Any hyperfine field from the 4f moments of Sm is left out.", "The remaining notes are on the crystal's structure and ground state.", "Sm is calculated as trivalent, with its 4f electrons held in the core, so their moment and levels are left out. Its PAW file is pslibrary's, regenerated with an added f projector that was set by agreement with VASP.", "The ground state's values with spin–orbit coupling are our DFT code's without it, plus the changes that VASP finds in r²SCAN, since our DFT code can't add it with our PAW files that hold 4f electrons in the core."], "caution": "Some of these results are doubtful; see the notes after them.", "values": {"sites": {"Sm1": {"Vzz_1e21_V_per_m2": null}, "Sm2": {"Vzz_1e21_V_per_m2": null}, "Bi1": {"Vzz_1e21_V_per_m2": -76.1, "asymmetry": 0.14, "Vzz_axis": "along c (towards a neighbouring Sm)", "isotope": "209Bi", "quadrupole_coupling_size_MHz": 777, "highest_NQR_line_MHz": 129}, "Bi2": {"Vzz_1e21_V_per_m2": -102, "asymmetry": 0.18, "Vzz_axis": "along c", "isotope": "209Bi", "quadrupole_coupling_size_MHz": 1037, "highest_NQR_line_MHz": 172}, "Bi3": {"Vzz_1e21_V_per_m2": 84.9, "asymmetry": 0.77, "Vzz_axis": "along b", "isotope": "209Bi", "quadrupole_coupling_size_MHz": 866, "highest_NQR_line_MHz": 137}, "Bi4": {"Vzz_1e21_V_per_m2": 7.68, "asymmetry": 0.69, "Vzz_axis": "along b", "isotope": "209Bi", "quadrupole_coupling_size_MHz": 78.3, "highest_NQR_line_MHz": 12.5}, "Bi5": {"Vzz_1e21_V_per_m2": -88.7, "asymmetry": 0.21, "Vzz_axis": "at 88° to its shortest bond (to Bi)", "isotope": "209Bi", "quadrupole_coupling_size_MHz": 905, "highest_NQR_line_MHz": 150}, "Bi6": {"Vzz_1e21_V_per_m2": -79.7, "asymmetry": 0.33, "Vzz_axis": "at 87° to its shortest bond (to Bi)", "isotope": "209Bi", "quadrupole_coupling_size_MHz": 813, "highest_NQR_line_MHz": 134}}}, "structure": {"cell": {"a": 4.288, "b": 15.217, "c": 19.013}, "sites": [["Sm", "4i", 0, 0, 0.1727], ["Sm", "8l", 0, 0.1375, 0.3676], ["Bi", "2a", 0, 0, 0], ["Bi", "2c", 0.5, 0.5, 0], ["Bi", "4g", 0, 0.3394, 0], ["Bi", "4j", 0.5, 0, 0.3], ["Bi", "8l", 0, 0.212, 0.1967], ["Bi", "8l", 0, 0.3594, 0.4131]], "relaxed_in": "r²SCAN+rVV10", "starting_structure": "a calculated one from the Open Quantum Materials Database"}, "ground_state": {"method": "r²SCAN+rVV10", "program": "our DFT code", "energy_above_hull_meV_per_atom": 24, "magnetic_order_without_4f_moments": "none"}, "notes_on_the_results": {"notes": ["In 10²¹ V/m², Vzz comes out as −0.94 (asymmetry 0.91) at Sm1 and +1.69 (asymmetry 0.96) at Sm2. That isn't given as a value, since the 4f electrons are frozen as a round shell, which leaves out their own gradient.", "At Bi4, a coarser mesh of k-points changes the gradient by 5%.", "By Löwdin's projections, Bi2's p orbital along the axis of Vzz holds 1.37 electrons, and the two across it 0.96 each on average; Bi3's p orbital along the axis of Vzz holds 0.94 electrons, and the two across it 1.25 each on average; Bi5's p orbital along the axis of Vzz holds 1.37 electrons, and the two across it 0.98 each on average. These counts move charge from anions to cations, so they compare only between sites with like neighbours, and to about 0.03 electron. In our tests such counts followed large changes of a gradient, but not always those of about 10%.", "Where the asymmetry is near 1, Vzz's sign and axis say little."]}, "run_times": {"this_property": ["Our DFT code, r²SCAN+rVV10 single point with electric field gradients, 2 runs (20 atoms, 800 eV cutoff): 78 s (160 k-points) and 2.5 min (375 k-points) on 16 vCPUs (AMD EPYC).", "Our DFT code, r²SCAN+rVV10 single point (20 atoms, 160 k-points): 51 s on 16 vCPUs (AMD EPYC).", "Together these used 74 vCPU-minutes."]}}